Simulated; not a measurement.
{"defect": "a vacancy of O", "place": "3.4 Å into the amorphous SiO₂ from interface 1, Si(110) under nitrided SiO₂", "stack": "nitrided SiO₂ on Si(110)", "series": ["the vacancy at site 192 in a stack of nitrided SiO₂ on Si(110), and in stacks of the same bonding, by the channel's share of Ge"], "model": "The clean cell has 235 atoms and is 10.9 × 11.5 Å in the plane. It repeats 19 Å of Si and 13 Å of amorphous SiO₂, with no vacuum. In the plane the Si has r²SCAN's lattice constant (a = 5.444 Å). The film is one small, fully bonded network of about 2.3 g/cm³, which stands in for the glass. It has five N atoms near interface 1 and three near interface 2, but its band edges and permittivity are taken as the pure oxide's. The channel's atoms with one, two and three bonds to O or N number 11, 0 and 0 at interface 1, and 10, 0 and 1 at interface 2. The cell is one of 48 networks that were annealed by switching bonds under a model of springs, with four H atoms on chosen sorts of site. The learned potential PET-MAD relaxed the lowest, and r²SCAN chose among eight for a low energy, a clean gap, a small field in the channel and a usual density. The cell was aged until 47 anneals and pushes with PET-MAD proposed nothing that r²SCAN put 0.01 eV lower. r²SCAN then relaxed its atoms and its period. A real interface has many local structures, and this is only one.", "method": "Plane-wave PAW DFT in our DFT code, with waves that fade out about a cutoff of 510 eV and end at 561, the one k-point (¼, ¼, ¼) and 0.01 eV of Gaussian smearing. The meta-GGA r²SCAN and the screened hybrid HSE06 each relaxed all the atoms, at a fixed lattice. The learned potential PET-MAD, which knows no charge, relaxed 48 starts near this site and proposed 12 forms. Rough neutral single points, and then the relaxed states' orbitals, suggested which charges could be stable with the Fermi level between about -1.6 and 2.7 eV on HSE06's scale below. No charge past ±4 was tried, nor past ±2 in a cell that differs from the clean one only by an O atom or an added H. r²SCAN relaxed the likeliest forms, and some that were built by rule, with the charge +2, +1 or 0. In each charge that it held, it also relaxed any new form among the lowest two that another learned potential found from those forms and 32 or more distortions. That search had two rounds, whose starts and forms are counted together, repeats included. The second had more and other distortions, and handed up to twice as many forms to r²SCAN. HSE06 relaxed the lowest of them and further starts, with the charge +2, +1 or 0. Each charge's lowest state was then solved again, in every functional, with a free spin and a search for lower electronic states. A charge counts only if it stays at the defect. Its periodic images are removed by this study's own solution of Komsa and Pasquarello's model, with a Gaussian charge and a fitted dipole between layers of calculated permittivity, lined up at the far atoms. As a check, HSE06 relaxed each state again in a cell of twice the area, without that search. A layer's band edges are calculated apart, in the same functional on a k-mesh, and lined up by the potential at its inner atoms. They are the bulk material's, and lack a thin layer's confinement, though a monolayer's are those of the lone sheet. A crystal's have r²SCAN's shift from spin–orbit coupling, which nothing else has, and a glass's lie in the tails of its bands. No energy has vibrations or temperature.", "known_errors": "Against 10 measured levels of dangling bonds at Si and SiC under SiO₂, HSE06 was 0.58 eV off on average (28% of the gap). That failed our check, as it did no better between like cases than predicting no change. On Si its +1/0 levels were on average 0.31 eV too low (28%), and its 0/−1 levels 0.13 eV too high (12%). On SiC those of a C adatom over a second-layer C, which may not be the measured centre, were 2.01 eV too high (62%). Against 46 measured levels of main-group defects in bulk crystals, placed in the middle of such stacks' channels, HSE06 gave a value for 43, and was 0.13 eV off on average (7% of the gap). That missed our marks, but beat predicting no change between like cases. Against 24 measured levels of transition metals placed likewise, HSE06 was 0.18 eV off on average (13% of the gap). That passed our check. Against 9 measured levels in insulators, which are less surely assigned, HSE06 gave a value for 7, and was 0.54 eV off on average (8% of the insulator's calculated gap), mostly too low. That missed our marks, but beat predicting no change between like cases. Against 36 measured valence offsets at insulators, HSE06 was 0.73 eV off on average (36% of their size), mostly too low. That missed our marks, but beat predicting no change between like cases. HSE06's isotropic hyperfine couplings were a median of 22% from 9 measured ones. That missed our marks, but beat predicting no change between like cases. A 4×4 k-mesh moved r²SCAN's formation energies of seven defects by up to 0.03 eV (about 1%) in a stack on Si that is 12 Å wide, and a Si vacancy's by 0.18 eV (about 5%) in one of 11 Å. The search for forms had one round unless the method says two, and it can miss a lower one, above all in a glass. After one round, a harder search put some charge over 0.1 eV lower in r²SCAN in 18 of 70 random defects, by 0.55 eV on average (19% of those formation energies) and up to 1.3. After two, a third round did so in 8 of 50 others, by 0.47 eV on average (23% of those formation energies) and up to 1.0. A state with fewer than two unpaired electrons had our DFT code's light search for lower electronic states, and its standard one lowered none of 180 such states. In 139 defects, VASP's r²SCAN levels on the same structures differed by 0.02 eV on average (0.8% of the first layer's HSE06 gap).", "notes": ["The defect may have further levels in its own layer's wider gap, since a charge whose orbital lies in the bands of Si can't be kept on it here.", "At a level outside the gap of Si, one of the two charges would in time give its carrier to those bands. It stays at the defect here, since this thin cell's gap is wider or its own atoms hold it."], "conventions": "Edges, levels and orbitals count from each functional's own valence edge of Si, where that layer comes nearest to the defect. A formation energy has the Fermi level there, and exchanges atoms with O₂ molecules. Atoms keep their numbers in the clean stack. The near atoms' places count from the defect's centre, with z across the layers. Each is at its periodic image nearest that, so a bond may cross the cell's edge. An IAO charge is an atom's charge in our DFT code's intrinsic atomic orbitals. A distortion includes any shift of whole layers against each other, which so small a cell can exaggerate.", "the_site_in_the_clean_stack_in_HSE06": {"atoms": [{"atom": "O192", "bonds_angstrom": ["Si 1.609", "Si 1.619"], "bond_angles_degrees": [141.2], "iao_charge": -0.9}], "distances_between_its_neighbours_angstrom": [3.04]}, "band_edges_eV": {"HSE06": {"Si": {"valence": 0.0, "conduction": 1.13}, "amorphous SiO₂": {"valence": -3.53, "conduction": 3.94}}, "HISS": {"Si": {"valence": 0.0, "conduction": 1.41}, "amorphous SiO₂": {"valence": -4.0, "conduction": 4.54}}, "TASK": {"Si": {"valence": 0.0, "conduction": 1.0}, "amorphous SiO₂": {"valence": -3.33, "conduction": 5.17}}, "r²SCAN": {"Si": {"valence": 0.0, "conduction": 0.76}, "amorphous SiO₂": {"valence": -2.96, "conduction": 3.41}}, "G₀W₀ from HSE06, in the bulk crystal, on HSE06's scale, with no like correction to the defect's levels": {"known_error": "G₀W₀'s edges aren't shown to be better than the hybrids'. It has no vertex terms or vibrations, its gap of Si is 1.41 eV, or 26% over the 1.12 measured at room temperature, and a start from r²SCAN made seven crystals' gaps 6 to 15% narrower.", "Si": {"valence": -0.55, "conduction": 0.86}}}, "lowest held charges as the Fermi level rises through the gap of Si": {"HSE06": ["0"], "HISS": ["0"], "TASK": ["0"], "r²SCAN": ["0"]}, "charge_transition_levels": [{"charges": "+2/+1", "eV": {"HSE06": 0.05, "HISS": 0.21, "TASK": -0.23, "r²SCAN": -0.28}, "against Si": {"in the gap": ["HSE06", "HISS"], "under the valence edge": ["TASK", "r²SCAN"]}, "in_HSE06": {"both_charges_can_be_the_lowest": false, "mass_weighted_distortion_angstrom_root_u": 3.8, "from the edges of Si, eV": {"over_valence": 0.05, "under_conduction": 1.08}, "from the edges of amorphous SiO₂, eV": {"over_valence": 3.58, "under_conduction": 3.89}, "eV in a cell of twice the area": -0.01}}, {"charges": "+2/0", "eV": {"HSE06": -0.7, "HISS": -0.53, "TASK": -1.0, "r²SCAN": -1.03}, "against Si": {"under the valence edge": ["HSE06", "HISS", "TASK", "r²SCAN"]}, "in_HSE06": {"both_charges_can_be_the_lowest": true, "mass_weighted_distortion_angstrom_root_u": 12.6, "note": "The two charges differ in their bonds, so the distortion and any relaxation energy include that rebonding, which may have a barrier.", "from the edges of Si, eV": {"over_valence": -0.7, "under_conduction": 1.83}, "from the edges of amorphous SiO₂, eV": {"over_valence": 2.83, "under_conduction": 4.64}, "eV in a cell of twice the area": -0.75}}, {"charges": "+1/0", "eV": {"HSE06": -1.45, "HISS": -1.27, "TASK": -1.76, "r²SCAN": -1.78}, "against Si": {"under the valence edge": ["HSE06", "HISS", "TASK", "r²SCAN"]}, "in_HSE06": {"both_charges_can_be_the_lowest": false, "mass_weighted_distortion_angstrom_root_u": 14.5, "note": "The two charges differ in their bonds, so the distortion and any relaxation energy include that rebonding, which may have a barrier.", "from the edges of Si, eV": {"over_valence": -1.45, "under_conduction": 2.58}, "from the edges of amorphous SiO₂, eV": {"over_valence": 2.08, "under_conduction": 5.39}, "eV in a cell of twice the area": -1.5}}], "U = E(q+1) + E(q−1) − 2E(q), in eV, by q": {"+1": {"HSE06": -1.5, "HISS": -1.48, "TASK": -1.53, "r²SCAN": -1.5}}, "charge_states": [{"charge": "+2", "formation_energy_eV": {"HSE06": 6.95, "HISS": 7.08, "r²SCAN": 7.73}, "in_HSE06": {"net_spin_moment_mu_B": 0, "atoms": [{"atom": "Si135", "bonds_angstrom": {"O168": 1.618, "O181": 1.649, "N124": 1.687, "O231": 1.778}, "bond_angles_degrees": [85.7, 108.1, 108.3, 111.1, 117.5, 121.6], "iao_charge": 1.7, "iao_charge_in_the_clean_stack": 1.73}, {"atom": "Si152", "bonds_angstrom": {"O226": 1.566, "O209": 1.573, "O217": 1.584}, "bond_angles_degrees": [113.5, 119.4, 126.9], "iao_charge": 1.9, "iao_charge_in_the_clean_stack": 1.84}], "distances_across_the_defect_angstrom": {"Si135–Si152": 4.2}, "new_bonds_angstrom": {"Si135–O231": 1.78}, "largest_move_of_a_host_atom_angstrom": {"within 5 Å": 1.2, "beyond": 0.27}, "included_correction_for_periodic_images_eV": 0.37, "near_atoms_angstrom": {"O181": [0.24, 1.77, -0.51], "Si135": [0.03, 1.1, -2.0], "Si152": [1.24, 0.22, 1.93], "O205": [-2.31, -0.54, -0.63], "O168": [0.86, -0.21, -2.47], "O209": [1.93, -1.1, 1.42], "O226": [-0.14, 0.13, 2.67], "O225": [-1.48, -2.64, 0.69], "O217": [2.12, 1.52, 1.71], "N124": [-1.54, 1.08, -2.63], "Si163": [-2.8, -1.89, 0.12], "Si154": [-2.9, 0.44, -1.78], "Si157": [1.06, 3.16, -1.02], "O193": [3.55, 0.26, -0.03], "Si155": [3.46, -1.2, 0.72], "O231": [0.86, 2.54, -2.62], "Si151": [3.28, 1.77, 0.5], "Si166": [-0.52, -0.69, 4.11]}}, "change of HSE06's formation energy in a cell of twice the area, eV": 0.12}, {"charge": "+1", "formation_energy_eV": {"HSE06": 7.0, "HISS": 7.3, "r²SCAN": 7.44}, "in_HSE06": {"net_spin_moment_mu_B": 1, "atoms": [{"atom": "Si135", "bonds_angstrom": {"O168": 1.622, "O181": 1.628, "N124": 1.692, "O231": 1.791}, "bond_angles_degrees": [86.0, 106.5, 108.0, 109.8, 116.8, 124.9], "iao_charge": 1.71, "iao_charge_in_the_clean_stack": 1.73}, {"atom": "Si152", "bonds_angstrom": {"O209": 1.641, "O217": 1.658, "O226": 1.663}, "bond_angles_degrees": [105.4, 108.3, 118.8], "iao_charge": 1.38, "iao_charge_in_the_clean_stack": 1.84}], "distances_across_the_defect_angstrom": {"Si135–Si152": 4.79}, "new_bonds_angstrom": {"Si135–O231": 1.79}, "largest_move_of_a_host_atom_angstrom": {"within 5 Å": 1.29, "beyond": 0.32}, "hirshfeld_spins": {"Si152": 0.63}, "hyperfine_couplings_MHz": [{"atom": "Si152", "isotope": "Si-29", "isotropic": -1136.2, "principal_values": [-1248.9, -1080.5, -1079.4]}, {"atom": "O217", "isotope": "O-17", "isotropic": -90.6, "principal_values": [-110.4, -81.2, -80.3]}, {"atom": "O226", "isotope": "O-17", "isotropic": -47.7, "principal_values": [-79.9, -32.2, -31.0]}, {"atom": "O209", "isotope": "O-17", "isotropic": -52.7, "principal_values": [-73.7, -42.6, -41.9]}], "localised_orbitals": [{"eV": -0.78, "spin": "up", "filling": 1.0, "share_on_the_near_atoms": 0.68, "largest_shares": {"Si152": 0.45, "O226": 0.08, "O217": 0.07}}], "included_correction_for_periodic_images_eV": 0.04, "near_atoms_angstrom": {"O181": [0.19, 1.85, -0.55], "Si135": [0.02, 1.13, -2.0], "O205": [-2.29, -0.52, -0.66], "O168": [0.85, -0.18, -2.48], "O226": [-0.1, 0.08, 2.69], "O209": [2.02, -1.08, 1.53], "Si152": [1.54, 0.2, 2.45], "O225": [-1.42, -2.63, 0.67], "O217": [2.14, 1.54, 1.69], "N124": [-1.53, 1.1, -2.66], "Si163": [-2.74, -1.86, 0.13], "Si154": [-2.89, 0.46, -1.79], "Si157": [1.08, 3.17, -1.03], "O193": [3.58, 0.24, -0.06], "Si155": [3.44, -1.19, 0.75], "Si151": [3.25, 1.74, 0.51], "O231": [0.88, 2.55, -2.66], "Si166": [-0.53, -0.69, 4.07]}}, "change of HSE06's formation energy in a cell of twice the area, eV": 0.06}, {"charge": "0", "formation_energy_eV": {"HSE06": 5.55, "HISS": 6.03, "r²SCAN": 5.66}, "in_HSE06": {"net_spin_moment_mu_B": 0, "atoms": [{"atom": "Si135", "bonds_angstrom": {"O181": 1.634, "O168": 1.676, "N124": 1.778, "Si152": 2.499}, "bond_angles_degrees": [91.5, 97.2, 99.9, 106.3, 118.7, 144.0], "iao_charge": 1.24, "iao_charge_in_the_clean_stack": 1.73}, {"atom": "Si152", "bonds_angstrom": {"O209": 1.638, "O226": 1.65, "O217": 1.678, "Si135": 2.499}, "bond_angles_degrees": [100.6, 102.9, 108.2, 109.4, 112.4, 121.7], "iao_charge": 1.44, "iao_charge_in_the_clean_stack": 1.84}], "distances_across_the_defect_angstrom": {"Si135–Si152": 2.5}, "new_bonds_angstrom": {"Si135–Si152": 2.5}, "largest_move_of_a_host_atom_angstrom": {"within 5 Å": 0.35, "beyond": 0.14}, "included_correction_for_periodic_images_eV": 0.0, "near_atoms_angstrom": {"Si152": [0.74, 0.12, 1.08], "Si135": [-0.03, 0.58, -1.25], "O226": [-0.34, -0.07, 2.32], "O209": [1.75, -1.16, 1.08], "O181": [0.31, 2.17, -1.1], "O168": [0.94, -0.35, -2.25], "O217": [1.77, 1.42, 1.33], "O205": [-2.64, -0.55, -0.36], "N124": [-1.46, 0.76, -2.29], "O225": [-1.66, -2.68, 0.76], "Si154": [-2.99, 0.4, -1.63], "Si155": [3.33, -1.15, 0.7], "O193": [3.6, 0.3, -0.05], "Si163": [-3.02, -2.0, 0.2], "Si151": [3.13, 1.79, 0.45], "Si157": [1.32, 3.39, -1.37], "Si166": [-0.55, -0.73, 3.81]}}, "change of HSE06's formation energy in a cell of twice the area, eV": 0.02, "higher_forms_without_the_electronic_search": {"r²SCAN": [{"eV_higher": 3.28, "net_spin_moment_mu_B": 0, "new_bonds_angstrom": {"Si135–O231": 1.8}}]}}], "to_add_to_HSE06's_formation_energies_eV": {"with O from amorphous SiO₂ that is in equilibrium with the element Si": -4.29}, "agreement_of_the_functionals": {"formation_energies_of_one_sign": "3 of 3"}, "run_times": ["r²SCAN relaxation in our DFT code, 11 runs (234 to 235 atoms): 43 to 479 s each on 16 vCPUs (AMD EPYC, Intel Xeon).", "search of the defect's forms with the learned potential PET-MAD, 2 runs (234 atoms): 242 to 329 s each on 16 vCPUs (AMD EPYC).", "r²SCAN single point with a search for lower states in our DFT code, 5 runs (234 to 235 atoms): 89 to 561 s each on 16 vCPUs (AMD EPYC, Intel Xeon).", "r²SCAN rough single points on the proposed forms in our DFT code, 2 runs (234 atoms): 70 to 138 s each on 16 vCPUs (Intel Xeon 6975P-C).", "relaxations with a learned potential, and not DFT, 6 runs (234 atoms): 5 to 11 s each on one shared H100.", "HSE06 relaxation in our DFT code, 4 runs (234 to 235 atoms): 224 to 769 s each on 16 vCPUs (AMD EPYC, AMD EPYC 9755, Intel Xeon 6975P-C).", "HSE06 single point with a search for lower states in our DFT code (235 atoms): 28 s on one H200.", "HSE06 single point with a search for lower states in our DFT code, 3 runs (234 atoms): 29 to 40 s each on one H100.", "HISS single point with a search for lower states in our DFT code, 4 runs (234 to 235 atoms): 44 to 48 s each on one H100.", "TASK single point with a search for lower states in our DFT code, 3 runs (234 atoms): 11 to 13 s each on one H100.", "TASK single point with a search for lower states in our DFT code (235 atoms): 95 s on 16 vCPUs (AMD EPYC).", "r²SCAN relaxation in our DFT code (235 atoms): 11 s on one H100.", "HSE06 relaxation in our DFT code (470 atoms): 34 s on one H200.", "HSE06 relaxation in our DFT code (469 atoms): 719 s on 32 vCPUs (AMD EPYC).", "HSE06 relaxation in our DFT code, 2 runs (469 atoms): 30 to 62 s each on one H100."]}